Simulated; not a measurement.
{"material": "amorphous SiO₂/largely crystalline HfO₂ with an oxide layer of 75% C and 25% La", "family": "dipole layers between amorphous silica and largely crystalline hafnia", "design": {"dopant": "La", "codopant": "C", "share": 75}, "added_cations_1e14_per_cm2": {"C": 5.44, "La": 1.81}, "method": "Learned potentials made this structure. NEP89 quenched the two films, and PET-MAD relaxed them, and then, with every mass set to 25 u, melted the middle of the stack at 5000 K, held it at 3200 K for 4.5 ps, cooled it to 1400 K in 9 ps and then to 100 K, and relaxed it. r²SCAN at 500 eV (PAW, Γ point, dipole correction) then relaxed it for up to 12 steps, towards 0.12 eV/Å. Atoms tagged 0 stayed where the potentials put them, and those tagged 2 moved as one body. The undoped stacks' and crystalline oxides' values were calculated beforehand in the DFT code, with the same PAW files. A threshold shift is the vacuum step of a blank, which is the same stack with a layer of HfO₂, less this stack's. In trials with C alone, no chain of bonds joined the silica to the hafnia in 12 of 16 cells. The shift of such a cell is that of two separate faces with the oxide between them, and not of a bonded gate stack. About half of the carbon was free CO₂.", "check_against_measurements": "This method missed its check: for six elements, differences between mean shifts were 0.32 V off, where 0.25 was allowed and predicting no change gives 0.44. That supports a large change's direction, and not its size. The other quantities are unchecked.", "limits": "There is no silicon channel, gate metal or fixed charge, and the layer was put at the interface by hand. The potentials have no explicit long-range electrostatics. PET-MAD's energies favour large dipoles more than r²SCAN's do, so it probably exaggerates differences between layers. The slab's free faces can set its gap. The melt's height is fixed by an assumed volume for each oxide, which the added thickness mostly repeats.", "note": "This is one small glass. Its step scatters from glass to glass by 0.6 to 1.2 V, depending on the layer, so only the mean of many is a prediction. A state's shares are as the DFT code divides it among the atoms, and another division would give other shares.", "zero_of_the_shifts": "The blank only adds HfO₂ to HfO₂, which should shift nothing, yet its vacuum step lies 0.26 ± 0.05 V from that of the stack with no layer, for an unknown cause. So the zero of these shifts is unsure by about that much, and those from the blank were mostly more negative than the measured ones.", "r2SCAN": {"vacuum_step_hafnia_less_silica_eV": -2.399, "slab_gap_eV": 3.505, "highest_filled_state_shares": {"O": 0.92, "Si": 0.04, "Hf": 0.0, "C": 0.0, "La": 0.04}, "lowest_empty_state_shares": {"O": 0.39, "Si": 0.0, "Hf": 0.61, "C": 0.0, "La": 0.0}, "threshold_shift_V": 1.651, "largest_force_left_eV_per_angstrom": 0.519, "dopants": {"C": {"effective_coordination_number": 2.25, "oxygen_bond_angstrom": 1.196, "share_of_its_oxygens_on_Si": 0.07, "share_of_its_oxygens_on_Hf": 0.21}, "La": {"effective_coordination_number": 3.63, "oxygen_bond_angstrom": 2.288, "share_of_its_oxygens_on_Si": 0.62, "share_of_its_oxygens_on_Hf": 0.12}}, "Si_O_Si_bridges": 44, "oxygens_on_one_Si": 8, "O_O_bonds": 0}, "structure_from_the_learned_potentials": {"cell_angstrom": [10.5, 10.5, 30.0], "elements": "O Si Si O Si Si O O O O O O O O Si Si O Si O O Si O Si O O O O O O O O O Si Si Si Si O Si O O O O O O O O O Si Si Si O O Si O Si Si Si O O Si O Si O O O O O O O O Si O O O O Hf O Hf Hf O O Hf O O Hf O O O O O O O O O Hf O O O O Hf Hf O Hf Hf Hf O O Hf O Hf O O Hf Hf Hf O Hf O Hf Hf O Hf O O O O O O O O O O O O Hf O O Hf O O Hf Hf O O O C C C O O O C C O O La O O O O O La O O O C O", "tags": "00111101010010011110101010000111100000111001111110000100010111100000100121211221211121122222111212121221122221222221121211111112212111122221121211111111111111111111111", "positions_angstrom": [[3.792, 8.636, 7.64], [7.759, 6.128, 5.907], [9.913, 10.43, 10.973], [5.957, 9.441, 12.241], [0.331, 8.517, 8.972], [2.17, 9.494, 10.959], [2.529, 9.743, 5.711], [4.148, 5.272, 9.869], [0.84, 8.974, 7.514], [9.841, 7.222, 9.049], [9.82, 1.981, 8.042], [0.315, 0.647, 6.022], [1.637, 8.309, 9.942], [5.934, 2.507, 5.616], [5.158, 8.145, 8.381], [7.076, 0.04, 11.719], [8.342, 3.438, 11.819], [3.128, 1.324, 9.038], [7.373, 1.225, 12.828], [5.305, 6.587, 7.999], [0.792, 2.285, 14.338], [7.894, 6.068, 7.518], [4.825, 5.411, 11.351], [7.062, 10.428, 5.571], [6.62, 3.011, 9.688], [6.581, 5.103, 5.459], [7.075, 1.338, 7.769], [5.059, 8.904, 5.333], [7.426, 7.683, 5.498], [5.105, 8.474, 9.939], [3.33, 8.918, 11.937], [6.457, 0.571, 10.302], [7.483, 4.043, 10.587], [0.003, 4.905, 6.046], [1.467, 10.311, 6.795], [2.9, 5.617, 5.84], [6.392, 8.9, 7.638], [5.436, 4.038, 5.924], [3.923, 4.516, 12.342], [4.895, 6.91, 11.977], [9.863, 1.497, 10.827], [0.161, 3.307, 5.892], [8.515, 2.015, 5.72], [6.399, 5.052, 11.212], [1.851, 1.06, 14.707], [0.817, 9.972, 11.733], [2.621, 2.72, 9.593], [8.469, 2.437, 13.113], [6.144, 1.571, 9.044], [7.073, 1.446, 6.15], [10.377, 5.223, 7.645], [4.625, 1.343, 8.348], [3.629, 8.592, 6.004], [8.658, 4.838, 9.681], [6.535, 8.962, 6.0], [9.963, 1.967, 6.422], [4.356, 5.309, 8.264], [1.822, 3.338, 13.602], [9.2, 5.596, 5.325], [3.456, 3.674, 13.662], [2.956, 0.175, 10.186], [4.841, 8.464, 11.542], [9.977, 9.755, 9.503], [1.372, 5.433, 5.372], [4.016, 4.548, 5.253], [2.956, 5.472, 7.465], [5.168, 4.098, 7.539], [2.117, 0.875, 7.869], [10.031, 1.963, 13.358], [3.246, 7.139, 5.432], [9.157, 5.873, 8.497], [8.523, 9.814, 11.593], [4.247, 7.48, 24.747], [9.97, 9.618, 18.832], [0.75, 10.295, 24.702], [4.328, 2.6, 19.209], [4.311, 9.119, 21.113], [0.749, 3.675, 23.212], [4.25, 8.926, 23.225], [4.207, 2.718, 17.169], [6.001, 5.09, 22.731], [0.385, 7.874, 19.092], [3.947, 6.26, 20.506], [9.327, 7.013, 20.0], [4.248, 3.674, 23.215], [7.816, 2.35, 17.313], [1.342, 6.548, 13.059], [6.001, 10.34, 22.741], [0.748, 5.04, 24.687], [7.746, 10.294, 24.702], [7.751, 5.041, 24.687], [2.499, 5.088, 22.732], [7.751, 4.227, 20.98], [8.908, 8.206, 14.025], [2.435, 4.881, 20.61], [7.746, 2.236, 24.743], [8.827, 1.552, 20.209], [7.746, 7.481, 24.746], [5.379, 9.351, 18.723], [5.998, 6.336, 24.317], [5.974, 10.112, 20.407], [4.247, 2.234, 24.745], [0.749, 8.928, 23.228], [8.933, 3.578, 16.276], [9.667, 5.131, 20.416], [2.499, 2.56, 22.93], [9.499, 7.814, 22.936], [7.749, 8.927, 23.226], [9.497, 10.34, 22.746], [5.847, 5.25, 20.604], [5.998, 7.813, 22.934], [2.498, 10.341, 22.743], [9.498, 6.335, 24.317], [9.497, 1.093, 24.326], [2.498, 6.336, 24.317], [0.705, 9.248, 21.083], [9.401, 10.27, 20.569], [0.749, 2.236, 24.742], [7.701, 2.846, 19.219], [5.998, 1.089, 24.324], [5.922, 3.984, 19.048], [2.567, 9.923, 20.564], [9.751, 5.527, 16.171], [6.029, 1.483, 19.778], [6.223, 6.871, 19.645], [8.098, 3.179, 14.509], [4.251, 3.718, 21.069], [9.498, 2.561, 22.932], [4.253, 10.292, 24.699], [1.406, 5.296, 16.642], [4.25, 5.04, 24.688], [2.844, 4.01, 18.851], [2.465, 8.487, 19.176], [0.707, 3.877, 21.129], [4.452, 7.573, 18.993], [9.499, 5.088, 22.73], [5.997, 2.561, 22.931], [7.747, 3.676, 23.213], [2.499, 7.814, 22.935], [1.09, 6.071, 19.839], [3.322, 4.695, 16.929], [2.498, 1.091, 24.325], [7.708, 9.331, 21.007], [0.749, 7.481, 24.746], [9.171, 4.195, 18.687], [1.156, 5.9, 12.125], [0.328, 5.982, 16.678], [1.771, 10.223, 15.205], [4.207, 6.328, 17.475], [0.8, 9.555, 15.03], [2.891, 9.944, 15.784], [8.866, 7.121, 13.637], [7.846, 10.392, 15.743], [3.146, 1.072, 19.768], [0.957, 5.262, 11.173], [0.372, 3.052, 9.633], [6.51, 7.153, 15.478], [0.152, 2.801, 15.738], [8.968, 0.096, 15.818], [4.31, 2.321, 13.779], [0.325, 7.144, 17.209], [4.498, 1.076, 15.536], [6.98, 5.066, 16.355], [3.692, 4.566, 14.998], [8.807, 6.021, 13.261], [6.743, 6.12, 15.917], [6.696, 10.187, 15.663]]}, "structure_after_r2SCAN": {"cell_angstrom": [10.5, 10.5, 30.0], "elements": "O Si Si O Si Si O O O O O O O O Si Si O Si O O Si O Si O O O O O O O O O Si Si Si Si O Si O O O O O O O O O Si Si Si O O Si O Si Si Si O O Si O Si O O O O O O O O Si O O O O Hf O Hf Hf O O Hf O O Hf O O O O O O O O O Hf O O O O Hf Hf O Hf Hf Hf O O Hf O Hf O O Hf Hf Hf O Hf O Hf Hf O Hf O O O O O O O O O O O O Hf O O Hf O O Hf Hf O O O C C C O O O C C O O La O O O O O La O O O C O", "tags": "00111101010010011110101010000111100000111001111110000100010111100000100121211221211121122222111212121221122221222221121211111112212111122221121211111111111111111111111", "positions_angstrom": [[3.792, 8.636, 7.64], [7.759, 6.128, 5.907], [9.964, 10.444, 10.997], [5.997, 9.364, 12.198], [0.336, 8.52, 8.975], [2.182, 9.48, 10.963], [2.529, 9.743, 5.711], [4.105, 5.277, 9.852], [0.84, 8.974, 7.514], [9.839, 7.228, 9.045], [9.82, 1.981, 8.042], [0.315, 0.647, 6.022], [1.644, 8.3, 9.944], [5.934, 2.507, 5.616], [5.158, 8.145, 8.381], [7.05, 0.024, 11.683], [8.333, 3.408, 11.691], [3.128, 1.321, 9.038], [7.226, 1.253, 12.762], [5.305, 6.587, 7.999], [0.465, 2.497, 14.429], [7.894, 6.068, 7.518], [4.738, 5.366, 11.344], [7.062, 10.428, 5.571], [6.573, 3.014, 9.648], [6.581, 5.103, 5.459], [7.075, 1.338, 7.769], [5.059, 8.904, 5.333], [7.426, 7.683, 5.498], [5.094, 8.432, 9.943], [3.345, 8.913, 11.938], [6.45, 0.546, 10.265], [7.421, 4.056, 10.531], [0.003, 4.905, 6.046], [1.467, 10.311, 6.795], [2.9, 5.617, 5.84], [6.392, 8.9, 7.638], [5.436, 4.038, 5.924], [3.755, 4.447, 12.238], [4.838, 6.856, 11.993], [10.015, 1.509, 10.884], [0.161, 3.307, 5.892], [8.515, 2.015, 5.72], [6.312, 4.978, 11.243], [1.466, 1.308, 15.024], [0.837, 9.927, 11.768], [2.627, 2.72, 9.592], [8.274, 2.488, 13.028], [6.131, 1.564, 9.027], [7.073, 1.446, 6.15], [10.377, 5.223, 7.645], [4.625, 1.343, 8.348], [3.629, 8.592, 6.004], [8.601, 4.869, 9.668], [6.535, 8.962, 6.0], [9.963, 1.967, 6.422], [4.356, 5.309, 8.264], [1.538, 3.434, 13.598], [9.2, 5.596, 5.325], [3.175, 3.822, 13.63], [2.948, 0.173, 10.187], [4.838, 8.41, 11.541], [9.998, 9.759, 9.531], [1.372, 5.433, 5.372], [4.016, 4.548, 5.253], [2.956, 5.472, 7.465], [5.168, 4.098, 7.539], [2.117, 0.875, 7.869], [9.779, 1.997, 13.45], [3.246, 7.139, 5.432], [9.157, 5.873, 8.497], [8.542, 9.887, 11.604], [3.212, 8.2, 24.244], [8.889, 10.266, 18.314], [-0.285, 11.014, 24.199], [3.294, 3.287, 18.844], [3.283, 9.795, 20.599], [-0.286, 4.394, 22.709], [3.215, 9.646, 22.722], [3.267, 3.266, 16.859], [4.966, 5.809, 22.228], [-0.661, 8.528, 18.502], [2.925, 6.988, 19.946], [8.283, 7.677, 19.434], [3.213, 4.393, 22.712], [6.961, 2.828, 16.94], [1.053, 6.772, 12.944], [4.966, 11.059, 22.238], [-0.287, 5.759, 24.184], [6.712, 11.013, 24.199], [6.716, 5.76, 24.184], [1.464, 5.808, 22.228], [6.744, 4.944, 20.478], [8.33, 8.591, 14.156], [1.414, 5.62, 20.1], [6.711, 2.956, 24.24], [7.781, 2.202, 19.772], [6.711, 8.2, 24.243], [4.361, 10.116, 18.168], [4.963, 7.055, 23.814], [4.935, 10.787, 19.909], [3.212, 2.954, 24.242], [-0.286, 9.647, 22.725], [8.386, 3.934, 16.038], [8.652, 5.819, 19.928], [1.464, 3.279, 22.427], [8.464, 8.533, 22.433], [6.714, 9.646, 22.723], [8.462, 11.059, 22.243], [4.83, 5.999, 20.088], [4.963, 8.532, 22.432], [1.463, 11.06, 22.24], [8.463, 7.054, 23.814], [8.462, 1.812, 23.824], [1.463, 7.055, 23.814], [-0.34, 9.926, 20.577], [8.353, 10.911, 20.065], [-0.286, 2.956, 24.239], [6.68, 3.502, 18.756], [4.963, 1.808, 23.821], [4.916, 4.679, 18.594], [1.527, 10.569, 20.063], [8.942, 5.92, 15.626], [5.016, 2.156, 19.284], [5.188, 7.634, 19.138], [7.764, 3.399, 14.267], [3.227, 4.467, 20.608], [8.463, 3.28, 22.429], [3.218, 11.012, 24.196], [0.612, 6.023, 16.047], [3.215, 5.759, 24.185], [1.821, 4.679, 18.386], [1.426, 9.176, 18.645], [-0.301, 4.597, 20.638], [3.426, 8.285, 18.408], [8.464, 5.808, 22.227], [4.962, 3.28, 22.428], [6.712, 4.395, 22.71], [1.464, 8.534, 22.432], [0.064, 6.805, 19.366], [2.44, 5.272, 16.469], [1.464, 1.81, 23.822], [6.655, 9.994, 20.509], [-0.286, 8.2, 24.243], [8.256, 4.764, 18.215], [0.906, 6.08, 12.032], [-0.554, 6.528, 16.125], [1.385, 10.424, 15.351], [3.27, 6.925, 17.023], [0.396, 9.786, 15.137], [2.508, 10.066, 15.876], [8.419, 7.718, 13.394], [7.502, 10.857, 15.712], [2.139, 1.73, 19.347], [0.757, 5.384, 11.108], [0.384, 3.073, 9.618], [5.714, 7.509, 15.157], [-0.268, 3.245, 15.698], [8.593, 0.712, 15.656], [4.02, 2.526, 14.039], [-0.729, 7.655, 16.694], [4.073, 1.306, 15.84], [6.229, 5.355, 15.848], [3.233, 5.031, 14.713], [8.505, 6.826, 12.645], [5.969, 6.44, 15.499], [6.388, 10.496, 15.756]]}, "run_times": ["melt and quench of 2 cells with the learned potential PET-MAD, 64 runs (167 atoms): 2,798 to 6,594 s each on 4 vCPUs (AMD EPYC, Intel Xeon).", "r²SCAN relaxation, 121 runs (167 atoms): 194 to 1,022 s each on 16 vCPUs (AMD EPYC, Intel Xeon).", "HSE06 single point, 4 runs (167 atoms): 457 to 934 s each on 16 vCPUs (AMD EPYC, Intel Xeon)."]}